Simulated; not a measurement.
{"formula": "Hf2MnZn", "space_group": "P4/mmm", "property": "electric field gradients and quadrupole couplings", "method": {"name": "r²SCAN", "program": "dft", "known_error": "In our tests on 74 crystals, none a known magnet or with a U, 83 quadrupole couplings lay typically 10% from the measured ones, but small ones can be far off, and in four salts with nearly degenerate d orbitals Fe's Mössbauer splittings were mostly 1.6 to 3 times too large."}, "notes": ["The gradients are for atoms at rest. Vzz is the tensor's principal value of largest size. A coupling is the size of eQVzz/h, for the isotope's tabulated quadrupole moment Q (Stone, IAEA, INDC(NDS)-0833, 2021).", "Spin–orbit coupling is left out, which can move the gradients at and beside Hf. In our tests it moved some heavy elements' by next to nothing, and Bi's in Bi₂Se₃ by over half.", "The gradients are those of the magnetic state, whose order, uneven filling of the orbitals or slight distortion can give a site a gradient or an asymmetry that the structure's symmetry forbids. Where it makes a site's atoms differ, the largest is given. An NQR line leaves out the hyperfine field of that order, which would split it.", "The remaining notes are on the crystal's structure and ground state.", "r²SCAN can give a metal moments that are too large, or that the real one lacks, and can choose the wrong order."], "caution": "Some of these results are doubtful; see the notes after them.", "structure": {"cell": {"a": 4.721, "c": 3.199}, "sites": [["Hf", "2e", 0, 0.5, 0.5], ["Mn", "1a", 0, 0, 0], ["Zn", "1c", 0.5, 0.5, 0]], "relaxed_in": "r²SCAN", "starting_structure": "a calculated one from the Alexandria database"}, "values": {"sites": {"Hf": {"Vzz_1e21_V_per_m2": 10.8, "asymmetry": 0.54, "isotope": "177Hf", "quadrupole_coupling_size_MHz": 878, "highest_NQR_line_MHz": 182}, "Mn": {"Vzz_1e21_V_per_m2": 2.57, "asymmetry": 0.0, "Vzz_axis": "along c", "isotope": "55Mn", "quadrupole_coupling_size_MHz": 20.5, "highest_NQR_line_MHz": 6.16}, "Zn": {"Vzz_1e21_V_per_m2": -0.05, "asymmetry": 0.0, "isotope": "67Zn", "quadrupole_coupling_size_MHz": 0.146, "highest_NQR_line_MHz": 0.044}}}, "ground_state": {"method": "r²SCAN", "program": "dft", "energy_above_hull_meV_per_atom": 96, "magnetic_order": "ferromagnetic"}, "notes_on_the_results": {"notes": ["By Löwdin's projections, Mn's d orbitals hold 5.68 electrons, and dxy + dx²−y² − (dxz + dyz)/2 − dz² is +0.17, with z along the axis of Vzz. These counts move charge from anions to cations, so they compare only between sites with like neighbours, and to about 0.03 electron. A positive imbalance makes Vzz more positive, but uneven p orbitals, which aren't counted, often outweigh it.", "At Hf and Zn, a coarser mesh of k-points may change the gradient by up to a quarter, or by 0.04 × 10²¹ V/m² where it is small.", "The remaining notes are on the crystal's structure and ground state.", "Another structure of this formula, one from OQMD in space group P4/mmm too but with its atoms arranged differently, lies 46 meV per atom below the crystal."]}, "run_times": {"this_property": ["r²SCAN single point with electric field gradients, 2 runs (4 atoms, spin-polarised): 60 s (5,184 k-points) and 1.9 min (13,872 k-points) on 16 vCPUs (Intel Xeon).", "r²SCAN single point (4 atoms, 2,800 k-points, spin-polarised): 2.9 min on 4 vCPUs (Intel Xeon).", "Together these used 58 vCPU-minutes."]}}